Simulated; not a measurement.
{"formula": "YZr2Fe9", "space_group": "R-3m", "property": "plasma frequency and Fermi velocity", "method": {"name": "r²SCAN", "program": "The DFT code and BoltzTraP2 26.3.1", "known_error": "In our tests on 28 metals, its plasma frequencies missed the measured ones by 13% in the median and were mostly too high, most of all in the magnets Fe and FeSn, at 1.7 and 2.6 times the measured."}, "notes": ["BoltzTraP2 interpolated the bands from 132 irreducible k-points. The sums over the Fermi surface are at 300 K, without spin–orbit coupling. The plasma frequency is Drude's, unscreened. All electrons are taken to have one mean free path λ, which isn't calculated. Correlations that make electrons heavier are left out.", "These are the figures of the magnetic order that is given, and can change much with that order.", "The remaining notes are on the crystal's structure and ground state.", "r²SCAN can give a metal moments that are too large, or that the real one lacks, and can choose the wrong order."], "values": {"plasma_frequency_eV": 2.93, "rms_fermi_velocity_1e5_m_per_s": 3.12, "resistivity_times_mean_free_path_1e-16_ohm_m2": 19.6, "lowest_plasma_frequency_eV": 2.31, "highest_plasma_frequency_eV": 3.19, "resistivity_times_mean_free_path_along_best_axis_1e-16_ohm_m2": 16.5, "resistivity_times_mean_free_path_along_worst_axis_1e-16_ohm_m2": 31.6, "spin_polarisation_of_current_percent": 10}, "structure": {"cell": {"a": 5.041, "c": 24.062}, "sites": [["Y", "3a", 0, 0, 0], ["Zr", "6c", 0, 0, 0.1428], ["Fe", "3b", 0, 0, 0.5], ["Fe", "6c", 0, 0, 0.3329], ["Fe", "18h", 0.166, 0.834, 0.2496]], "relaxed_in": "r²SCAN", "starting_structure": "a calculated one from the Alexandria database"}, "ground_state": {"method": "r²SCAN", "program": "dft", "energy_above_hull_meV_per_atom": 0, "magnetic_order": "ferrimagnetic"}, "notes_on_the_results": {"notes": ["The plasma frequency is 3.19 eV in the ab plane and 2.31 along c, with a root mean square of 2.93.", "The resistivity times λ is 16.5 × 10⁻¹⁶ Ω m² in the ab plane and 31.6 along c, with a harmonic mean of 19.6.", "The mean plasma frequency is 2.17 eV for the majority spin and 1.97 eV for the minority spin, which add in squares. In these sums the two spins have 0.17 and 0.33 states per eV and atom, with root-mean-square velocities of 3.98 and 2.57 × 10⁵ m/s. With one relaxation time, the current's spin polarisation is 10%, in favour of the majority spin."]}, "run_times": {"this_property": ["r²SCAN single point with band energies, 3 runs (12 atoms, 500 k-points, spin-polarised): from 16 s (bands at 58 k-points) to 46 s (bands at 320 k-points) on 16 vCPUs (AMD EPYC), summing to 86 s.", "BoltzTraP2, band interpolation and Boltzmann transport, 2 runs (12 atoms, 13 bands): 7 s (58 irreducible k-points) and 7 s (132 irreducible k-points) on 4 vCPUs (AMD EPYC).", "Together these used 24 vCPU-minutes."]}}